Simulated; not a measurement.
{"formula": "Ba4PbBr10", "space_group": "Immm", "property": "orbital make-up of the electronic states", "method": {"name": "r²SCAN+rVV10, with Löwdin's projections of the states", "program": "our DFT code", "known_error": "In our tests on 61 crystals, our DFT code and VASP agreed within 0.05 eV on a centre and 1 point on a share nine times in ten, but another choice of orbitals often changes a share by 10 to 60% of itself, and typically moves a centre by 0.1 eV, or by 0.3 for an early metal's d and 0.7 for a metal's p."}, "notes": ["Our DFT code projects the states on free atoms' orbitals, made orthogonal by Löwdin's method, and our own script averages over energy, so counts and shares are approximate.", "A shell's centre is the mean energy of the middle 80% of its filled states, over all its element's atoms, and its marks are the means around their 10% and 90% points. Its count includes its share of the bonds, so a formally empty shell has one too.", "Energies are from the valence-band top, and states are counted down to −17 eV. A shell may have gaps between its marks, so its centre is a mean and needn't be a level. Weight in a distant band can pull a mark far out, and the centre too.", "The shares of the highest filled and the lowest empty state are means over any states that are degenerate with them. Those within 0.3 eV can differ, since a flatter band nearby can outweigh that state.", "The rest of the states lies in shells that aren't named, such as most elements' outer s, or in no orbital, as between the atoms. Most metals' empty p shells aren't projected on, so their neighbours' counts and shares take in part of that weight.", "The empty d shell of Ba is projected on for the shares, and not for the counts.", "The d shell of Ba is wide enough to take in part of the neighbours' states, so its weight in the filled states can be too high.", "These states are calculated without spin–orbit coupling, which would split Ba 5p, Br 4p and Pb 6p.", "The remaining notes are on the crystal's structure and ground state.", "Without spin–orbit coupling, the gap in r²SCAN+rVV10 of a halide of Tl or Pb is typically about 10% too narrow.", "With spin–orbit coupling a gap in r²SCAN+rVV10 is usually too narrow, so it needn't be nearer the real one than the gap without."], "structure": {"cell": {"a": 5.379, "b": 7.602, "c": 26.76}, "sites": [["Ba", "4i", 0, 0, 0.1985], ["Ba", "4i", 0, 0, 0.4024], ["Pb", "2a", 0, 0, 0], ["Br", "4h", 0, 0.2639, 0.5], ["Br", "8l", 0, 0.2457, 0.096], ["Br", "8l", 0, 0.2483, 0.3008]], "relaxed_in": "r²SCAN+rVV10", "starting_structure": "a calculated one, made by putting other elements into a structure from the Materials Project or the Crystallography Open Database and relaxing it with the learned potential PET-OMat"}, "values": {"filled_shells": {"Ba 5p": {"electrons_per_atom": 6.0, "centre_eV": -11.17, "lower_mark_eV": -11.6, "upper_mark_eV": -10.9}, "Pb 6s": {"electrons_per_atom": 2.0, "centre_eV": -6.32, "lower_mark_eV": -6.8, "upper_mark_eV": -1.7}, "Pb 6p": {"electrons_per_atom": 1.3, "centre_eV": null, "lower_mark_eV": null, "upper_mark_eV": -1.1}, "Br 4p": {"electrons_per_atom": 5.7, "centre_eV": -1.14, "lower_mark_eV": -2.1, "upper_mark_eV": -0.3}}, "shares_within_0.3_eV_of_the_valence_band_top_percent": {"Br 4p": 96, "Ba 5d": 2, "Pb 6s": 1, "the rest": 1}, "shares_within_0.3_eV_of_the_conduction_band_bottom_percent": {"Pb 6p": 68, "Br 4p": 11, "Ba 5d": 10, "the rest": 11}, "shares_of_the_highest_filled_state_percent": {"Br 4p": 99, "the rest": 1}, "shares_of_the_lowest_empty_state_percent": {"Pb 6p": 67, "Ba 5d": 10, "Br 4p": 10, "the rest": 12}}, "ground_state": {"method": "r²SCAN+rVV10", "program": "our DFT code", "energy_above_hull_meV_per_atom": 32, "magnetic_order": "none"}, "notes_on_the_results": {"notes": ["Part of Pb 6p lies far down, among the s bands, which pull its lower mark down to −13.4 eV, and can pull its centre too, which comes out at −3.21 eV, so neither is given as a value.", "The highest energy at which Ba 5p holds most of the states is −10.80 eV, and the next band begins 3.95 eV above that."]}, "run_times": {"this_property": ["Our DFT code, r²SCAN+rVV10 single point with density of states, 2 runs (15 atoms, 5×5×5 k-mesh, 11×11×11 k-mesh for the density of states): 1.9 to 2.0 min each on 16 vCPUs (Intel Xeon).", "Of these, the runs added for the analysis of the shells (methods run: r²SCAN+rVV10) used 32 vCPU-minutes.", "Of these, the runs added for the analysis of the band edges (methods run: r²SCAN+rVV10) used 30 vCPU-minutes.", "A calculation may also rest on runs that weren't added for it."]}}